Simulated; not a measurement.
{"formula": "Er(OH)3", "space_group": "P6_3/m", "property": "band gap", "method": {"name": "HSE06, without phonons or spin–orbit coupling", "program": "our DFT code"}, "notes": ["Real 4f levels can lie within the gap, and absorb light below it.", "The remaining notes are on the crystal's structure and ground state.", "Er is calculated as trivalent, with its 4f electrons held in the core, so their moment and levels are left out. Its PAW file is pslibrary's, regenerated with an added f projector that was set by agreement with VASP."], "caution": "The crystal's structure or ground state is in some doubt; see the notes after the results.", "values": {"band_gap_eV": 5.51, "gap_type": "direct", "valence_top_at": "Γ", "conduction_bottom_at": "Γ", "least_direct_gap_eV": 5.51}, "structure": {"cell": {"a": 6.216, "c": 3.474}, "sites": [["Er", "2c", "1/3", "2/3", 0.25], ["O", "6h", 0.3968, 0.0848, 0.25], ["H", "6h", 0.277, 0.1397, 0.25]], "relaxed_in": "r²SCAN", "starting_structure": "a measured one from the Crystallography Open Database"}, "ground_state": {"method": "r²SCAN", "program": "our DFT code", "energy_above_hull_meV_per_atom": 0, "band_gap_eV": 4.37, "magnetic_order_without_4f_moments": "none"}, "notes_on_the_results": {"notes": ["The remaining notes are on the crystal's structure and ground state.", "Learned potentials relaxed some other structures of this formula and put them higher, and DFT didn't calculate them, so one may still be lower."], "on_the_method": {"known_error": "In our tests on crystals other than halides to which it gave 4 to 6 eV, HSE06 missed 14 measured band gaps by 0.4 eV on average, nearly always too narrow, and 28 edges of absorption by as much, either way."}}, "run_times": {"this_property": ["Our DFT code, HSE06 single point with band energies (14 atoms, 54 k-points, bands at 1 k-point): 15 s on 16 vCPUs (AMD EPYC)."]}}